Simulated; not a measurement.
{"formula": "Ca2CuO3", "space_group": "Immm", "property": "core-level binding energy in X-ray photoemission", "of": {"line": "Ca 2p3/2"}, "method": {"name": "HSE06 without the valence electrons' spin–orbit coupling, with a core electron taken out of one atom in a supercell of 72 atoms, and the valence electrons relaxed (ΔSCF)", "program": "dft", "known_error": "In our tests without moments, this calculation in HSE06 missed 25 measured lines of B to Ti by 0.45 eV on average, mostly on the low side."}, "notes": ["The spins were started in the crystal's antiferromagnetic order.", "Counted from the valence band's top, an energy tells as much of that top as of the atom's charge, and a spectrum that is counted from the Fermi level would lie higher.", "The energies are the calculation's own, with no measured line to set their scale. In the supercell, the DFT code's search for a lower state of the electrons was off. Satellites, vibrations and surfaces are left out.", "The remaining notes are on the crystal's structure and ground state.", "r²SCAN can choose the wrong magnetic order, or give one to a crystal that really has none."], "caution": "The crystal's structure or ground state is in some doubt; see the notes after the results.", "values": {"binding_energy_from_the_valence_band_top_eV": 343.32, "counted_from": "the valence band's top"}, "structure": {"cell": {"a": 3.248, "b": 3.774, "c": 12.142}, "sites": [["Ca", "4i", 0, 0, 0.3504], ["Cu", "2a", 0, 0, 0], ["O", "2d", 0.5, 0, 0.5], ["O", "4i", 0, 0, 0.1604]], "relaxed_in": "r²SCAN", "starting_structure": "a measured one from the Crystallography Open Database"}, "ground_state": {"method": "r²SCAN", "program": "dft", "energy_above_hull_meV_per_atom": 0, "magnetic_order": "antiferromagnetic"}, "notes_on_the_results": {"notes": ["The same calculation in plain r²SCAN gives 346.93 eV. Part of that difference is the core's own, and alike in all of the element's crystals.", "The hole leaves the supercell charged. The DFT code adds 0.37 eV for its periodic images, with the electrons' permittivity of 4.0 to 9.3 that it gives in PBEsol+U.", "The remaining notes are on the crystal's structure and ground state.", "Without a U, the gap in r²SCAN of a compound with moments on an open d shell can be several times too narrow."]}, "run_times": {"this_property": ["HSE06 single point (12 atoms, 60 k-points, spin-polarised): 21 s on 16 vCPUs (AMD EPYC).", "PBEsol+U DFPT permittivity and Born charges with their ground state (12 atoms, 240 k-points, 288-point k-mesh for the field's response in a reduced basis, spin-polarised): 3.4 min on 16 vCPUs (AMD EPYC).", "pydefect, image-charge correction: 2 s on 4 vCPUs (AMD EPYC).", "HSE06 ΔSCF core-level binding energy from a ground state and a core-hole run (72 atoms, 12 k-points, spin-polarised): 69 min on 32 vCPUs (AMD EPYC).", "r²SCAN single point (12 atoms, 72 k-points, spin-polarised): 25 s on 4 vCPUs (AMD EPYC).", "r²SCAN ΔSCF core-level binding energy from a ground state and a core-hole run (72 atoms, 12 k-points, spin-polarised): 3.4 min on 16 vCPUs (AMD EPYC).", "Together these used 39 vCPU-hours."]}}